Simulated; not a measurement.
{"material": "amorphous SiO₂/largely crystalline HfO₂ with an oxide layer of 50% Ge and 50% Zr", "family": "dipole layers between amorphous silica and largely crystalline hafnia", "design": {"dopant": "Ge", "codopant": "Zr", "share": 50}, "added_cations_1e14_per_cm2": {"Ge": 3.63, "Zr": 3.63}, "method": "Learned potentials made this structure. NEP89 quenched the two films, and PET-MAD relaxed them, and then, with every mass set to 25 u, melted the middle of the stack at 5000 K, held it at 3200 K for 4.5 ps, cooled it to 1400 K in 9 ps and then to 100 K, and relaxed it. r²SCAN at 500 eV (PAW, Γ point, dipole correction) then relaxed it for up to 12 steps, towards 0.12 eV/Å. Atoms tagged 0 stayed where the potentials put them, and those tagged 2 moved as one body. The undoped stacks' and crystalline oxides' values were calculated beforehand in the DFT code, with the same PAW files. A threshold shift is the vacuum step of a blank, which is the same stack with a layer of HfO₂, less this stack's.", "check_against_measurements": "This method missed its check: for six elements, differences between mean shifts were 0.32 V off, where 0.25 was allowed and predicting no change gives 0.44. That supports a large change's direction, and not its size. The other quantities are unchecked. No measured shift was compared for Ge. No measured shift was compared for Zr.", "limits": "There is no silicon channel, gate metal or fixed charge, and the layer was put at the interface by hand. The potentials have no explicit long-range electrostatics. PET-MAD's energies favour large dipoles more than r²SCAN's do, so it probably exaggerates differences between layers. The slab's free faces can set its gap. The melt's height is fixed by an assumed volume for each oxide, which the added thickness mostly repeats.", "note": "This is one small glass. Its step scatters from glass to glass by 0.6 to 1.2 V, depending on the layer, so only the mean of many is a prediction. A state's shares are as the DFT code divides it among the atoms, and another division would give other shares.", "zero_of_the_shifts": "The blank only adds HfO₂ to HfO₂, which should shift nothing, yet its vacuum step lies 0.26 ± 0.05 V from that of the stack with no layer, for an unknown cause. So the zero of these shifts is unsure by about that much, and those from the blank were mostly more negative than the measured ones. This layer's mean shift is negative from the blank and positive from the stack with no layer, so the calculation doesn't show which way it moves a threshold.", "threshold_shift_of_all_cells_V": {"mean": -0.046, "standard_error": 0.062, "cells": 127, "mean_from_the_stack_with_no_layer": 0.218}, "r2SCAN": {"vacuum_step_hafnia_less_silica_eV": -1.674, "slab_gap_eV": 4.243, "highest_filled_state_shares": {"O": 0.95, "Si": 0.0, "Hf": 0.04, "Zr": 0.0, "Ge": 0.0}, "lowest_empty_state_shares": {"O": 0.43, "Si": 0.01, "Hf": 0.53, "Zr": 0.01, "Ge": 0.02}, "threshold_shift_V": 0.647, "largest_force_left_eV_per_angstrom": 0.103, "dopants": {"Ge": {"effective_coordination_number": 4.19, "oxygen_bond_angstrom": 1.777, "share_of_its_oxygens_on_Si": 0.59, "share_of_its_oxygens_on_Hf": 0.41}, "Zr": {"effective_coordination_number": 4.82, "oxygen_bond_angstrom": 2.052, "share_of_its_oxygens_on_Si": 0.35, "share_of_its_oxygens_on_Hf": 0.47}}, "Si_O_Si_bridges": 38, "oxygens_on_one_Si": 20, "O_O_bonds": 0}, "structure_from_the_learned_potentials": {"cell_angstrom": [10.5, 10.5, 29.0], "elements": "O Si O Si O O O O O O Si O Si O O O O Si O Si O O O Si O O Si O O O O Si Si Si O O Si O Si O O O O O O O Si Si Si O Si O Si Si O Si O O O O Si O Si Si O O O O O O Si O O Hf O O O O O O O Hf O O Hf O O Hf Hf Hf Hf O O O O O Hf O O O O O Hf O Hf Hf Hf O Hf O Hf Hf O O O Hf O Hf Hf O O O O Hf O O O O O O Hf O O Hf O O Hf O O Hf Hf O O O O O O Zr O O Ge Ge O O O Ge O O Zr O Ge O O O Zr Zr O O", "tags": "100011000101101101011011100110011111000111001110001001111000010000000100112112122211122211122211212112212121122112112112212212222112221121122211111111111111111111111111", "positions_angstrom": [[1.073, 3.554, 9.844], [8.499, 0.38, 6.362], [6.005, 5.307, 7.954], [9.253, 5.872, 6.897], [3.36, 1.219, 12.732], [6.803, 3.523, 9.954], [2.183, 1.842, 8.143], [8.112, 10.235, 7.805], [0.698, 2.908, 6.222], [6.563, 9.008, 9.433], [9.8, 2.844, 7.069], [0.05, 6.04, 10.224], [1.006, 2.042, 9.242], [5.594, 0.103, 7.335], [4.184, 7.135, 11.387], [8.417, 2.166, 11.378], [1.512, 9.627, 7.811], [7.616, 8.364, 10.489], [10.091, 1.973, 8.406], [9.304, 6.944, 9.749], [2.214, 5.178, 11.533], [7.318, 10.379, 5.35], [6.741, 1.05, 9.571], [5.779, 5.912, 13.827], [5.513, 10.374, 13.704], [7.854, 5.862, 6.064], [1.434, 7.113, 6.048], [0.077, 1.763, 12.765], [2.746, 8.47, 9.76], [1.994, 0.681, 5.782], [9.397, 4.352, 7.435], [0.319, 0.794, 15.317], [9.421, 2.83, 12.473], [0.767, 4.733, 10.902], [8.278, 6.476, 15.812], [7.337, 8.809, 12.016], [5.011, 2.874, 6.147], [5.503, 6.865, 5.847], [4.252, 7.87, 5.854], [7.783, 6.71, 10.378], [10.468, 8.159, 15.706], [1.223, 0.946, 10.394], [9.069, 6.907, 8.16], [4.816, 9.271, 5.138], [9.248, 8.553, 10.139], [7.214, 6.279, 13.157], [6.941, 2.106, 10.744], [2.5, 8.381, 8.203], [2.096, 2.129, 6.538], [8.59, 2.023, 6.339], [3.418, 8.55, 11.22], [5.71, 4.23, 5.566], [5.738, 3.947, 8.83], [7.342, 5.281, 16.209], [6.126, 4.986, 15.169], [4.818, 0.531, 12.423], [2.16, 8.902, 12.272], [1.685, 7.072, 7.667], [0.053, 6.23, 5.929], [9.991, 10.393, 6.056], [1.025, 9.971, 6.281], [4.454, 4.47, 9.85], [6.66, 10.376, 8.517], [6.28, 5.552, 6.353], [3.852, 8.416, 7.321], [5.303, 1.534, 5.265], [3.381, 3.003, 6.113], [5.571, 2.79, 7.691], [1.128, 8.597, 5.453], [10.166, 4.193, 11.98], [5.718, 0.02, 5.712], [2.946, 6.941, 5.362], [0.934, 4.594, 17.022], [6.432, 9.291, 18.998], [6.435, 9.152, 22.042], [6.639, 8.802, 17.022], [4.93, 0.007, 20.29], [6.432, 3.905, 22.043], [4.467, 2.516, 19.627], [8.185, 3.579, 23.854], [8.185, 8.83, 23.855], [4.683, 5.019, 22.336], [9.186, 1.023, 15.477], [1.068, 0.26, 20.127], [9.71, 0.699, 19.371], [9.933, 9.153, 22.038], [1.191, 1.137, 23.801], [8.183, 10.268, 22.328], [8.506, 3.696, 18.544], [2.928, 7.85, 19.27], [5.659, 9.05, 15.157], [9.937, 1.178, 21.847], [4.685, 1.137, 23.801], [2.931, 3.906, 22.044], [6.019, 0.681, 18.139], [2.179, 8.242, 17.323], [4.685, 10.267, 22.329], [3.185, 9.801, 18.711], [1.182, 3.577, 23.861], [8.35, 2.323, 19.94], [3.863, 9.614, 15.795], [6.434, 6.429, 21.852], [2.933, 7.683, 23.433], [9.97, 6.833, 17.872], [2.933, 2.43, 23.428], [3.007, 1.037, 19.744], [9.934, 2.432, 23.429], [2.748, 6.123, 18.32], [8.753, 8.256, 16.788], [1.179, 8.83, 23.855], [1.184, 5.017, 22.336], [10.288, 6.566, 19.825], [3.27, 1.281, 17.292], [2.936, 1.183, 21.841], [7.826, 10.423, 20.158], [3.119, 4.361, 19.276], [4.68, 3.577, 23.857], [6.469, 6.236, 19.61], [5.109, 2.299, 17.206], [9.937, 3.902, 22.042], [8.177, 1.14, 23.799], [1.132, 7.932, 20.062], [1.19, 6.389, 23.805], [1.182, 10.269, 22.328], [9.211, 9.823, 18.022], [2.938, 6.433, 21.849], [2.932, 9.157, 22.046], [9.933, 6.429, 21.851], [8.186, 6.389, 23.807], [9.745, 7.548, 12.981], [6.362, 1.68, 19.885], [6.432, 1.179, 21.843], [4.685, 8.826, 23.855], [6.435, 7.681, 23.433], [6.588, 3.138, 18.375], [6.888, 5.517, 17.763], [9.934, 7.685, 23.431], [8.355, 5.166, 20.037], [4.764, 5.144, 20.188], [6.432, 2.432, 23.426], [8.186, 5.019, 22.334], [4.684, 6.386, 23.811], [1.103, 5.121, 20.165], [1.94, 2.685, 19.215], [1.817, 6.609, 14.754], [0.781, 10.219, 14.153], [8.467, 3.142, 13.765], [1.223, 6.558, 16.651], [4.864, 5.018, 12.795], [4.422, 9.825, 11.346], [2.667, 9.992, 16.985], [8.054, 7.81, 13.305], [3.639, 3.752, 17.387], [6.404, 2.032, 15.661], [8.275, 3.853, 16.376], [3.965, 5.373, 11.304], [5.163, 7.315, 14.382], [5.788, 1.703, 11.815], [1.576, 0.567, 12.292], [7.775, 8.775, 14.753], [8.063, 2.384, 15.272], [5.082, 7.785, 19.405], [1.038, 2.233, 15.247], [7.74, 7.764, 19.342], [0.881, 8.075, 13.891], [1.511, 2.754, 17.134], [1.019, 0.22, 16.728], [10.018, 2.325, 18.073]]}, "structure_after_r2SCAN": {"cell_angstrom": [10.5, 10.5, 29.0], "elements": "O Si O Si O O O O O O Si O Si O O O O Si O Si O O O Si O O Si O O O O Si Si Si O O Si O Si O O O O O O O Si Si Si O Si O Si Si O Si O O O O Si O Si Si O O O O O O Si O O Hf O O O O O O O Hf O O Hf O O Hf Hf Hf Hf O O O O O Hf O O O O O Hf O Hf Hf Hf O Hf O Hf Hf O O O Hf O Hf Hf O O O O Hf O O O O O O Hf O O Hf O O Hf O O Hf Hf O O O O O O Zr O O Ge Ge O O O Ge O O Zr O Ge O O O Zr Zr O O", "tags": "100011000101101101011011100110011111000111001110001001111000010000000100112112122211122211122211212112212121122112112112212212222112221121122211111111111111111111111111", "positions_angstrom": [[1.065, 3.51, 9.864], [8.499, 0.38, 6.362], [6.005, 5.307, 7.954], [9.253, 5.872, 6.897], [3.34, 1.124, 12.774], [6.764, 3.509, 9.986], [2.183, 1.842, 8.143], [8.112, 10.235, 7.805], [0.698, 2.908, 6.222], [6.553, 8.998, 9.413], [9.8, 2.844, 7.069], [-0.0, 5.978, 10.222], [1.004, 2.011, 9.241], [5.594, 0.103, 7.335], [4.177, 7.074, 11.373], [8.402, 2.118, 11.34], [1.512, 9.627, 7.811], [7.572, 8.312, 10.469], [10.091, 1.973, 8.406], [9.271, 6.904, 9.752], [2.172, 5.166, 11.517], [7.318, 10.379, 5.35], [6.705, 1.045, 9.567], [5.735, 5.752, 13.774], [5.5, 10.26, 13.693], [7.854, 5.862, 6.064], [1.434, 7.113, 6.048], [0.063, 1.674, 12.712], [2.75, 8.439, 9.755], [1.994, 0.681, 5.782], [9.397, 4.352, 7.435], [0.24, 0.576, 15.252], [9.409, 2.746, 12.448], [0.728, 4.686, 10.909], [8.252, 6.258, 15.728], [7.268, 8.697, 12.004], [5.011, 2.874, 6.147], [5.503, 6.865, 5.847], [4.252, 7.87, 5.854], [7.737, 6.661, 10.333], [10.419, 7.959, 15.608], [1.239, 0.893, 10.371], [9.069, 6.907, 8.16], [4.816, 9.271, 5.138], [9.21, 8.506, 10.158], [7.157, 6.115, 13.078], [6.908, 2.08, 10.754], [2.5, 8.381, 8.203], [2.096, 2.129, 6.538], [8.59, 2.023, 6.339], [3.418, 8.491, 11.213], [5.71, 4.23, 5.566], [5.738, 3.947, 8.83], [7.304, 5.075, 16.131], [6.082, 4.804, 15.093], [4.803, 0.457, 12.433], [2.152, 8.807, 12.25], [1.685, 7.072, 7.667], [0.053, 6.23, 5.929], [9.991, 10.393, 6.056], [1.025, 9.971, 6.281], [4.42, 4.453, 9.808], [6.66, 10.376, 8.517], [6.28, 5.552, 6.353], [3.852, 8.416, 7.321], [5.303, 1.534, 5.265], [3.381, 3.003, 6.113], [5.571, 2.79, 7.691], [1.128, 8.597, 5.453], [10.146, 4.13, 11.995], [5.718, 0.02, 5.712], [2.946, 6.941, 5.362], [0.845, 4.376, 16.941], [6.357, 9.06, 18.925], [6.358, 8.903, 21.944], [6.591, 8.579, 16.955], [4.863, -0.237, 20.19], [6.355, 3.656, 21.945], [4.39, 2.278, 19.523], [8.108, 3.33, 23.756], [8.108, 8.581, 23.756], [4.606, 4.77, 22.238], [9.108, 0.82, 15.398], [0.989, 0.03, 20.032], [9.635, 0.475, 19.292], [9.856, 8.904, 21.94], [1.114, 0.888, 23.703], [8.106, 10.019, 22.23], [8.427, 3.464, 18.473], [2.867, 7.601, 19.173], [5.634, 8.881, 15.104], [9.86, 0.929, 21.749], [4.608, 0.888, 23.703], [2.854, 3.657, 21.946], [5.948, 0.453, 18.046], [2.151, 7.996, 17.214], [4.608, 10.018, 22.231], [3.079, 9.553, 18.644], [1.105, 3.328, 23.763], [8.267, 2.086, 19.851], [3.845, 9.426, 15.754], [6.357, 6.18, 21.754], [2.856, 7.434, 23.335], [9.917, 6.636, 17.786], [2.856, 2.181, 23.33], [2.918, 0.803, 19.643], [9.857, 2.183, 23.331], [2.65, 5.885, 18.222], [8.705, 8.044, 16.7], [1.102, 8.581, 23.757], [1.107, 4.768, 22.238], [10.223, 6.348, 19.735], [3.177, 1.047, 17.251], [2.859, 0.934, 21.743], [7.753, 10.188, 20.071], [3.035, 4.133, 19.19], [4.602, 3.328, 23.759], [6.391, 6.001, 19.529], [5.022, 2.077, 17.133], [9.86, 3.653, 21.944], [8.1, 0.891, 23.7], [1.078, 7.692, 19.985], [1.113, 6.14, 23.707], [1.106, 10.02, 22.23], [9.156, 9.599, 17.946], [2.861, 6.184, 21.751], [2.855, 8.908, 21.948], [9.856, 6.18, 21.753], [8.109, 6.14, 23.709], [9.682, 7.387, 12.888], [6.281, 1.451, 19.793], [6.355, 0.93, 21.744], [4.608, 8.577, 23.756], [6.358, 7.432, 23.335], [6.505, 2.917, 18.294], [6.846, 5.298, 17.681], [9.857, 7.436, 23.332], [8.27, 4.923, 19.962], [4.684, 4.908, 20.092], [6.355, 2.182, 23.328], [8.109, 4.77, 22.236], [4.607, 6.137, 23.713], [1.019, 4.886, 20.073], [1.855, 2.46, 19.146], [1.748, 6.414, 14.643], [0.69, 10.048, 14.049], [8.444, 3.01, 13.739], [1.158, 6.338, 16.54], [4.791, 4.892, 12.749], [4.414, 9.768, 11.338], [2.6, 9.763, 16.907], [7.995, 7.642, 13.236], [3.547, 3.521, 17.31], [6.341, 1.848, 15.593], [8.218, 3.639, 16.314], [3.922, 5.321, 11.271], [5.127, 7.153, 14.337], [5.772, 1.638, 11.833], [1.564, 0.474, 12.265], [7.744, 8.589, 14.7], [8.0, 2.191, 15.199], [5.004, 7.545, 19.306], [0.972, 2.008, 15.188], [7.656, 7.531, 19.294], [0.823, 7.902, 13.801], [1.425, 2.549, 17.062], [0.947, -0.04, 16.631], [9.948, 2.095, 17.995]]}, "run_times": ["melt and quench of 2 cells with the learned potential PET-MAD, 64 runs (168 atoms): 2,109 to 6,136 s each on 4 vCPUs (AMD EPYC, Intel Xeon).", "r²SCAN relaxation, 128 runs (168 atoms): 109 to 1,569 s each on 16 vCPUs (AMD EPYC, Intel Xeon).", "HSE06 single point, 4 runs (168 atoms): 424 to 1,477 s each on 16 vCPUs (AMD EPYC, Intel Xeon)."]}